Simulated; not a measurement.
{"guest": "W", "face": "Mo(321)", "about": "W in place of Mo, from the face inwards. That bears on whether it gathers at the face of a growing film of Mo, or is buried in it. The face was cut from the crystal with a = 3.15 Å. It has narrow (110) terraces, between close-packed steps.", "method": "Plane-wave PAW DFT in VASP 6.6.1, with its usual datasets at 450 eV. rev-vdW-DF2 made the structures, from the proposals of the learned potential PET-MAD. RPBE, BEEF-vdW and r²SCAN+rVV10 are single points on those, with all lengths scaled to each one's own lattice. The face is an ideal one, in a small cell with no other defect, and energies are electronic unless they say otherwise. The slab is Mo39, 9.9 Å thick with its lowest 12 atoms held, in a cell of 0.56 nm² by 23.6 Å. Its k-mesh is 3×3 for structures and 4×5 shifted for energies, which are extrapolated from a Gaussian smearing of 0.2 eV, and have a dipole correction. The slab's runs have no spin, and each state was tested for a magnet from one start in rev-vdW-DF2. Against rev-vdW-DF2's, lengths are +0.9% in RPBE, +0.6% in BEEF-vdW, +0.0% in r²SCAN+rVV10. The guest is counted from solid W, and the atom that it replaces from solid Mo.", "search": "One Mo atom was replaced in each of 4 of its planes. At each site, PET-MAD relaxed 32 starts up to 1.5 Å off the site, and DFT the lowest one or two that stayed within 2.4 Å of it and left the other atoms on theirs. Any structure in which whole planes of the film had slid was set aside, even if lower, since these values are for the unfaulted film. The guest may be lower between the atoms, on top of the face, or where a neighbour has filled the site, none of which is sought here, and nor is any barrier.", "known_errors": ["Our check against measurements, mostly quoted ones, had only lone atoms in pure metals, with no halogen and only two on a lattice site. It added the interstitials' zero-point energies. For the deepest H's energy against the enthalpy of solution in the bulk, in 14 cases (H), rev-vdW-DF2 was off by a mean 0.11 eV (24% of their mean size), and by 21% in the changes between them, which met our mark. The first figure is 42% in RPBE, 52% in BEEF-vdW and 23% in r²SCAN+rVV10. For the face's state against the deepest, beside the enthalpy of segregation, in 15 cases (C, S, Si and H), rev-vdW-DF2 was off by a mean 0.29 eV (23% of their mean size), and by 56% in the changes between them, which missed our mark. The first figure is 25% in RPBE, 25% in BEEF-vdW and 30% in r²SCAN+rVV10. Those on a lattice site were off by 0.70 eV (50%) and 0.75 eV (79%), against measurements that we had marked beforehand as weak.", "In random samples, the differences between a case's states and tops moved by a mean 0.01 eV (1% of their mean size) and at most 0.10 eV, in 174 cases, with two more k-points each way in rev-vdW-DF2. Lone atoms' formation energies then moved by a mean 0.01 eV (1% of their mean size) and at most 0.14 eV, in 171 cases. The Bader charges' grid wasn't tested.", "Our DFT code, a second code with its own datasets, differed on the energies between states and tops by a mean 0.02 eV (1% of their mean size) and at most 0.14 eV, in 122 cases, and in r²SCAN+rVV10 by a mean 0.02 eV (1% of their mean size) and at most 0.15 eV, in 122 cases. It didn't repeat the formation energies.", "On lattice sites, a larger slab moved those differences in rev-vdW-DF2 by a mean 0.11 eV (13% of their mean size) and at most 0.53 eV, in 18 cases, and the formation energies by a mean 0.09 eV (5% of their mean size) and at most 0.59 eV, in 20 cases.", "Between the atoms, a larger slab moved those differences in rev-vdW-DF2 by a mean 0.08 eV (4% of their mean size) and at most 0.37 eV, in 9 cases, and the formation energies by a mean 0.05 eV (4% of their mean size) and at most 0.20 eV, in 9 cases.", "With three times the starts, on the same potential, 1 of 119 states and 1 of 15 tops were new or over 0.05 eV lower."], "sites": [{"site_under_the_outermost_atoms_Å": 0.0, "the_guest_lies": "in the site", "formation_energy_eV": {"rev-vdW-DF2": 0.31, "RPBE": 0.34, "BEEF-vdW": 0.37, "r²SCAN+rVV10": 0.37, "range": "0.06 eV, 17% of their mean size", "signs": "agree"}, "energy_over_that_at_4.0_Å_eV": {"rev-vdW-DF2": 0.31, "RPBE": 0.33, "BEEF-vdW": 0.35, "r²SCAN+rVV10": 0.36, "range": "0.05 eV, 15% of their mean size", "signs": "agree"}, "in_rev-vdW-DF2": {"move_off_the_site_Å": 0.01, "height_over_the_clean_face's_outermost_atoms_Å": -0.01, "nearest_neighbours_Å": {"Mo": [2.52, 2.63, 2.66, 2.7, 2.71, 3.01, 3.03, 3.11]}, "bader_charge_e": -0.22, "largest_move_of_a_film_atom_Å": 0.03, "it_and_its_neighbours_Å": "W 0.00 0.00 -0.01; Mo -0.87 -0.44 -2.34; Mo 0.93 1.99 -1.46; Mo 0.88 -2.40 -0.74; Mo -2.70 0.01 0.01; Mo 2.71 0.01 0.01; Mo 1.86 -0.44 -2.33; Mo -1.79 1.98 -1.44; Mo -1.85 -2.40 -0.73"}}, {"site_under_the_outermost_atoms_Å": 0.7, "the_guest_lies": "in the site", "formation_energy_eV": {"rev-vdW-DF2": 0.16, "RPBE": 0.17, "BEEF-vdW": 0.19, "r²SCAN+rVV10": 0.19, "range": "0.03 eV, 17% of their mean size", "signs": "agree"}, "energy_over_that_at_4.0_Å_eV": {"rev-vdW-DF2": 0.15, "RPBE": 0.16, "BEEF-vdW": 0.18, "r²SCAN+rVV10": 0.17, "range": "0.03 eV, 18% of their mean size", "signs": "agree"}, "in_rev-vdW-DF2": {"move_off_the_site_Å": 0.01, "height_over_the_clean_face's_outermost_atoms_Å": -0.75, "nearest_neighbours_Å": {"Mo": [2.59, 2.67, 2.7, 2.7, 2.72, 2.72, 3.06, 3.07, 3.1, 3.12]}, "bader_charge_e": -0.12, "largest_move_of_a_film_atom_Å": 0.02, "it_and_its_neighbours_Å": "W 0.00 0.00 -0.75; Mo -0.83 -0.47 -3.16; Mo -0.88 2.40 0.01; Mo 0.96 -2.42 -1.45; Mo 0.99 1.96 -2.33; Mo -2.72 0.00 -0.74; Mo 2.72 -0.01 -0.74; Mo -1.74 1.96 -2.32; Mo -1.76 -2.42 -1.45; Mo 1.90 -0.48 -3.15; Mo 1.85 2.39 0.00"}}, {"site_under_the_outermost_atoms_Å": 2.3, "the_guest_lies": "in the site", "formation_energy_eV": {"rev-vdW-DF2": 0.0, "RPBE": 0.0, "BEEF-vdW": 0.0, "r²SCAN+rVV10": 0.0, "range": "0.00 eV, of values near zero", "signs": "too near zero to tell"}, "energy_over_that_at_4.0_Å_eV": {"rev-vdW-DF2": -0.01, "RPBE": -0.01, "BEEF-vdW": -0.01, "r²SCAN+rVV10": -0.01, "range": "0.00 eV, of values near zero", "signs": "too near zero to tell"}, "in_rev-vdW-DF2": {"move_off_the_site_Å": 0.0, "height_over_the_clean_face's_outermost_atoms_Å": -2.33, "nearest_neighbours_Å": {"Mo": [2.56, 2.71, 2.73, 2.73, 2.73, 2.73, 2.73, 2.74, 3.01, 3.06, 3.13, 3.14, 3.14, 3.14]}, "bader_charge_e": 0.01, "largest_move_of_a_film_atom_Å": 0.03, "it_and_its_neighbours_Å": "W 0.00 0.00 -2.33; Mo 0.89 0.46 0.02; Mo -0.98 -1.96 -0.74; Mo 0.92 -2.43 -3.15; Mo -2.73 0.00 -2.33; Mo 2.73 0.00 -2.32; Mo 0.92 1.95 -4.00; Mo -0.92 -0.48 -4.86; Mo -0.93 2.42 -1.45; Mo -1.85 0.45 0.00; Mo 1.74 -1.95 -0.74; Mo 1.79 2.42 -1.45; Mo -1.81 1.95 -4.00; Mo -1.81 -2.43 -3.15; Mo 1.81 -0.48 -4.86"}}, {"site_under_the_outermost_atoms_Å": 4.0, "the_guest_lies": "in the site", "formation_energy_eV": {"rev-vdW-DF2": 0.01, "RPBE": 0.01, "BEEF-vdW": 0.01, "r²SCAN+rVV10": 0.02, "range": "0.01 eV, of values near zero", "signs": "too near zero to tell"}, "in_rev-vdW-DF2": {"move_off_the_site_Å": 0.0, "height_over_the_clean_face's_outermost_atoms_Å": -4.0, "nearest_neighbours_Å": {"Mo": [2.72, 2.73, 2.73, 2.73, 2.73, 2.73, 2.74, 2.78, 3.14, 3.15, 3.16, 3.16, 3.17, 3.19]}, "bader_charge_e": -0.14, "largest_move_of_a_film_atom_Å": 0.01, "it_and_its_neighbours_Å": "W 0.00 0.00 -4.00; Mo 0.88 1.93 -5.70; Mo 0.89 -2.43 -4.86; Mo 2.73 0.00 -4.00; Mo -0.91 2.43 -3.15; Mo -2.73 0.00 -4.00; Mo -0.92 -1.95 -2.32; Mo 0.87 0.47 -1.45; Mo -0.95 -0.49 -6.57; Mo 1.81 -1.95 -2.32; Mo 1.82 2.42 -3.15; Mo 1.78 -0.49 -6.57; Mo -1.84 -2.43 -4.86; Mo -1.85 1.93 -5.70; Mo -1.86 0.48 -1.45"}}], "run_times": ["rev-vdW-DF2 single points on a crystal at several volumes in VASP, 2 runs (1 atoms): 353 to 403 s each on 16 vCPUs (AMD EPYC).", "RPBE single points on a crystal at several volumes in VASP, 2 runs (1 atoms): 21 to 25 s each on 16 vCPUs (AMD EPYC).", "BEEF-vdW single points on a crystal at several volumes in VASP, 2 runs (1 atoms): 228 to 420 s each on 16 vCPUs (AMD EPYC, Intel Xeon).", "r²SCAN+rVV10 single points on a crystal at several volumes in VASP, 2 runs (1 atoms): 94 s each on 16 vCPUs (AMD EPYC).", "a search with the learned potential PET-MAD, 5 runs (39 atoms): 30 to 47 s each on 16 vCPUs (AMD EPYC, Intel Xeon).", "rev-vdW-DF2 relaxation of a slab in VASP, with the learned potential PET-MAD choosing the steps, 6 runs (39 atoms): 445 to 758 s each on 16 vCPUs (AMD EPYC, Intel Xeon).", "rev-vdW-DF2 single point on a slab in VASP, with Bader's charges by critic2, 5 runs (39 atoms): 403 to 669 s each on 16 vCPUs (AMD EPYC, Intel Xeon).", "RPBE, BEEF-vdW and r²SCAN+rVV10 single points on a slab in VASP, 5 runs (39 atoms): 2,293 to 3,189 s each on 16 vCPUs (AMD EPYC).", "rev-vdW-DF2 test for spin in VASP, 5 runs (39 atoms): 896 to 7,406 s each on 16 vCPUs (AMD EPYC)."]}